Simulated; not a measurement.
{"formula": "ScCr6P4", "space_group": "P-6m2", "property": "altermagnetism and spin splitting", "method": {"name": "r²SCAN", "program": "dft", "known_error": "Its classing of a given order agreed with a second analysis for all 137 antiferromagnets in our tests, so it is as sure as the calculated order and structure."}, "notes": ["The remaining notes are on the crystal's structure and ground state.", "r²SCAN puts the magnetic metals Cr, Fe and Co too low in energy beside many of their compounds, so one that has been made can seem unstable, most of all where that element is among its competing phases.", "r²SCAN can give a metal moments that are too large, or that the real one lacks, and can choose the wrong order.", "r²SCAN's large moments on Cr made several metals' volumes over 5% too large in our tests."], "caution": "The crystal's structure or ground state is in some doubt; see the notes after the results.", "structure": {"cell": {"a": 7.053, "c": 3.536}, "sites": [["Sc", "1a", 0, 0, 0], ["Cr", "3j", 0.5388, 0.4612, 0], ["Cr", "3k", 0.2061, 0.7939, 0.5], ["P", "1c", "1/3", "2/3", 0], ["P", "3k", 0.8251, 0.1749, 0.5]], "relaxed_in": "r²SCAN", "starting_structure": "a guess, made by putting other elements into a structure that a learned potential had relaxed, and scaling its cell"}, "values": {"is_altermagnet": false, "largest_spin_moment_within_a_sphere_μB": 2.79}, "ground_state": {"method": "r²SCAN", "program": "dft", "energy_above_hull_meV_per_atom": 21, "magnetic_order": "antiferromagnetic"}, "notes_on_the_results": {"notes": ["In the calculated order, spins are opposed in 2/3 of the Cr1–Cr1 pairs at 2.71 Å and in all of the Cr1–Cr2 pairs at 2.82 Å. An element's sites are numbered as they come in the structure. The real crystal's pattern can be another.", "It isn't an altermagnet, since a translation takes one spin's atoms to the other's, which makes the two spins' bands the same at every k-point. None of the orders that were searched is one.", "The remaining notes are on the crystal's structure and ground state.", "A non-collinear magnetic order, of which none was calculated, is likely to be lower.", "In its magnetic order, a distortion strains the crystal by up to 0.4% and shifts atoms by up to 0.08 Å, which is averaged out in the structure that is given."]}}